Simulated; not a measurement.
{"formula": "KP4N7", "space_group": "Pnma", "property": "lattice thermal conductivity", "of": {"temperature_K": 300}, "method": {"name": "the phonons' Boltzmann equation with three-phonon, four-phonon and isotope scattering, and wave-like tunnelling between branches, on forces from r²SCAN", "program": "The DFT code, phono3py 4.13 and FourPhonon 1.3, with our own scripts for the force constants", "known_error": "In our test of r²SCAN near 300 K on 44 crystals that are bonded in three dimensions, it lay typically 13% above single crystals' measured values and 50% above polycrystals', and one in ten was off by a factor of 2."}, "notes": ["The conductivity is a mean over directions, for the perfect lattice as it is at 0 K, whether or not that survives to this temperature.", "The force constants were fitted to the forces in 36 randomly displaced supercells, with Born charges found by perturbation theory with r²SCAN.", "The strongest bonds set the cubic forces' share, which says little of a loosely held atom.", "The carriers' medians are weighted by the heat that each mode carries, and that of the free path needn't be the product of the other two. These medians follow whichever modes still carry the heat, so more scattering can raise them.", "Branches are counted from the lowest at each wavevector.", "The phonons' mesh has 81 wavevectors, and a listed mode's share of the heat is that of all its equivalent wavevectors together. The modes nearest Γ also stand for the longer waves that the mesh misses, so their shares, and those of the lowest frequencies, depend on the mesh.", "Tunnelling between branches is in the conductivity, and is left out of the shares of the heat and of the medians.", "The crystal is taken as perfectly ordered, and any mixing of its elements on one kind of site, as in a solid solution, would usually lower the conductivity, and greatly if their masses differ widely.", "An element's sites are numbered in the order in which the structure lists them.", "Wavevectors q are in the reciprocal axes of the conventional cell.", "The remaining notes are on the crystal's structure and ground state.", "The gap in r²SCAN is typically 20 to 30% too narrow, by our tests."], "values": {"conductivity_W_per_m_K": 10, "conductivity_by_axis_W_per_m_K": {"a": 9.4, "b": 8.9, "c": 12}, "isotopically_pure_conductivity_W_per_m_K": 11, "conductivity_in_100_nm_grains_W_per_m_K": 6.7, "conductivity_by_axis_within_one_100_nm_grain_W_per_m_K": {"a": 6.4, "b": 5.7, "c": 8.1}, "frequency_below_which_heat_is_carried_in_100_nm_grains_cm-1": {"50%": 164, "90%": 426}, "percent_of_heat_by_the_lowest_three_branches_in_100_nm_grains": 33, "lattice_thermal_diffusivity_mm2_per_s": 5.1, "isochoric_heat_capacity_MJ_per_m3_K": 2.01, "heat_carriers": {"median_free_path_nm": 46, "median_speed_km_per_s": 4.0, "median_lifetime_ps": 12, "percent_of_heat_capacity_that_carries_half_the_heat": 0.98}, "frequency_below_which_heat_is_carried_cm-1": {"50%": 90, "90%": 359}, "percent_of_heat_by_frequency_cm-1": {"0 to 50": 9, "50 to 100": 45, "100 to 150": 8, "150 to 200": 9, "200 to 250": 7, "250 to 300": 6, "300 to 350": 5, "350 to 400": 3, "400 to 450": 3, "450 to 500": 2, "over 500": 4}, "percent_of_heat_by_branch": {"1": 19, "2": 23, "3": 11, "4": 1, "5": 1, "6": 0, "7 to 144": 45}, "modes_that_carry_the_most_heat": [{"branch": 3, "at": "q = (0, 0, 1/9)", "equivalent_wavevectors": 2, "frequency_cm-1": 75, "speed_km_per_s": 8.4, "lifetime_ps": 31, "percent_of_heat": 5.7}, {"branch": 2, "at": "q = (0, 1/3, 1/9)", "equivalent_wavevectors": 4, "frequency_cm-1": 66, "speed_km_per_s": 4.8, "lifetime_ps": 38, "percent_of_heat": 5.0}, {"branch": 2, "at": "q = (0, 0, 1/9)", "equivalent_wavevectors": 2, "frequency_cm-1": 45, "speed_km_per_s": 5.5, "lifetime_ps": 46, "percent_of_heat": 3.7}, {"branch": 1, "at": "q = (1/3, 1/3, 0)", "equivalent_wavevectors": 4, "frequency_cm-1": 69, "speed_km_per_s": 4.0, "lifetime_ps": 29, "percent_of_heat": 3.1}, {"branch": 1, "at": "q = (0, 1/3, 1/9)", "equivalent_wavevectors": 4, "frequency_cm-1": 65, "speed_km_per_s": 5.0, "lifetime_ps": 22, "percent_of_heat": 3.0}, {"branch": 2, "at": "q = (1/3, 0, 0)", "equivalent_wavevectors": 2, "frequency_cm-1": 62, "speed_km_per_s": 5.0, "lifetime_ps": 26, "percent_of_heat": 3.0}, {"branch": 3, "at": "q = (0, 1/3, 0)", "equivalent_wavevectors": 2, "frequency_cm-1": 74, "speed_km_per_s": 5.4, "lifetime_ps": 28, "percent_of_heat": 2.9}, {"branch": 1, "at": "q = (1/3, 1/3, 1/9)", "equivalent_wavevectors": 8, "frequency_cm-1": 78, "speed_km_per_s": 3.7, "lifetime_ps": 19, "percent_of_heat": 2.8}], "heat_capacity_weighted_anharmonic_linewidth_percent_of_frequency": 0.75, "cubic_forces_at_classical_thermal_displacements_percent_of_harmonic": 12, "four_phonon_percent_of_heat_carrying_phonons_scattering": 11, "tunnelling_percent_of_conductivity": 6}, "structure": {"cell": {"a": 9.86, "b": 12.261, "c": 4.674}, "sites": [["K", "4c", 0.1522, 0.25, 0.238], ["P", "8d", 0.0883, 0.6307, 0.212], ["P", "8d", 0.1564, 0.0005, 0.7193], ["N", "4c", 0.3664, 0.25, 0.797], ["N", "8d", 0.0617, 0.1035, 0.6807], ["N", "8d", 0.1118, 0.6065, 0.8795], ["N", "8d", 0.199, 0.5424, 0.3821]], "relaxed_in": "r²SCAN", "starting_structure": "a calculated one from the Materials Project"}, "ground_state": {"method": "r²SCAN", "program": "dft", "energy_above_hull_meV_per_atom": 0, "magnetic_order": "none"}, "notes_on_the_results": {"notes": ["The conductivity would be 14% higher without four-phonon scattering, and unchanged in the relaxation-time approximation.", "Our own correction for the longest sound waves, which phono3py's mesh samples poorly, gives 16% of the conductivity.", "The grains' walls are taken to scatter every phonon. The conductivity in grains includes 0.60 W/(m K) of tunnelling, which was calculated again with the walls' scattering added to the modes' widths. The values by axis within one grain include tunnelling.", "Tunnelling isn't calculated again for the mean values without four-phonon scattering and with one isotope of each element, but is held at 0.60 W/(m K).", "By the fitted force constants, the lowest optical mode at Γ is 94 cm⁻¹, with 89% of its kinetic energy on K; and the lowest mode of the waves that double the cell, at q = (0, 1/2, 0), is 67 cm⁻¹, moving the atoms mostly along c, with 45% of its kinetic energy on P (24% on P2 and 21% on P1), 37% on N (11% on N2 and 11% on N3) and 18% on K. A mode can be low because its atoms are heavy, so these shares needn't show which atom is held most loosely.", "A separate calculation of its harmonic spectrum, by frozen waves, found no imaginary mode at its own wavevectors."]}, "run_times": {"this_property": ["Drawing of randomly displaced supercells: 5 s on 4 vCPUs (AMD EPYC).", "r²SCAN single point, 40 runs: from 10 s (144 atoms, 2 k-points) to 45 s (240 atoms, 4 k-points) on 16 vCPUs (AMD EPYC), summing to 14 min.", "r²SCAN DFPT permittivity and Born charges with their ground state (48 atoms, 16 k-points, further k-points of its own for the field's response): 36 s on 16 vCPUs (AMD EPYC).", "phono3py and FourPhonon, phonon Boltzmann transport with three-phonon scattering and randomly sampled four-phonon processes, after a fit of force constants to given forces (48 atoms, 81 three-phonon q-points): 8.7 min on 16 vCPUs (Intel Xeon).", "Together these used 6.1 vCPU-hours."]}}